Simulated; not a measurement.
{"formula": "Rb2K2CdSb2", "space_group": "R-3m", "property": "band gap", "method": {"name": "HSE06, without phonons or spin–orbit coupling, but for the values that name the coupling", "program": "dft", "known_error": "In our tests on 150 semiconductors to which it gave 1 to 4 eV, HSE06 missed the measured gap by 0.3 eV on average, and was up to about 1 eV too narrow in ionic ones."}, "notes": ["The change that spin–orbit coupling makes to the gap is from HSE06 made self-consistent with it.", "In our tests on 16 gaps under 4 eV, HSE06 with the coupling was 0.2 eV narrower than measured on average, and it can be 1 eV narrower in an ionic crystal.", "Coordinates of k are in the reciprocal axes of the conventional cell."], "values": {"band_gap_eV": 1.34, "gap_type": "indirect", "valence_top_at": "zone-boundary point k = (0.5, 0, 0.5)", "conduction_bottom_at": "Γ", "least_direct_gap_eV": 1.38, "least_direct_gap_at": "Γ", "band_gap_with_spin_orbit_eV": 1.2, "gap_type_with_spin_orbit": "direct, or nearly so", "least_direct_gap_with_spin_orbit_eV": 1.2}, "structure": {"cell": {"a": 6.085, "c": 30.519}, "sites": [["Rb", "6c", 0, 0, 0.2071], ["K", "6c", 0, 0, 0.3855], ["Cd", "3a", 0, 0, 0], ["Sb", "6c", 0, 0, 0.0867]], "relaxed_in": "r²SCAN+rVV10", "starting_structure": "a calculated one from the Open Quantum Materials Database"}, "ground_state": {"method": "r²SCAN+rVV10", "program": "dft", "energy_above_hull_meV_per_atom": 22, "band_gap_eV": 1.04, "band_gap_with_spin_orbit_eV": 0.94, "magnetic_order": "none"}, "run_times": {"this_property": ["HSE06 single point with band energies, 2 runs (7 atoms): 8 s (16 k-points, bands at 1 k-point) and 20 s (49 k-points, bands at 4 k-points) on 16 vCPUs (AMD EPYC).", "HSE06+SOC single point with band energies (7 atoms, 16 k-points, bands at 1 k-point): 45 s on 16 vCPUs (Intel Xeon).", "Together these used 19 vCPU-minutes."]}}